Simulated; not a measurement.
{"formula": "Cs2LiCo(CN)6", "space_group": "Fm-3m", "property": "band gap under pressure", "method": {"name": "r²SCAN, from cells of slightly less and more volume with the shape and atoms relaxed, at 0 K", "program": "dft", "known_error": "In our tests of r²SCAN on nine mostly stiff crystals without moments, the gap's dE/d ln V was on average 1.0 eV from the measured one and its dE/dP 7 meV per GPa, though a soft crystal's error per GPa can be many times that."}, "notes": ["The remaining notes are on the crystal's structure and ground state.", "The gap in r²SCAN is typically 20 to 30% too narrow, by our tests.", "r²SCAN puts the magnetic metals Cr, Fe and Co too low in energy beside many of their compounds, so this crystal's energy above the hull may be too high."], "structure": {"cell": {"a": 10.463}, "sites": [["Cs", "8c", 0.25, 0.25, 0.25], ["Li", "4a", 0, 0, 0], ["Co", "4b", 0.5, 0.5, 0.5], ["C", "24e", 0.3213, 0, 0], ["N", "24e", 0.2103, 0, 0]], "relaxed_in": "r²SCAN", "starting_structure": "a calculated one from the Materials Project"}, "values": {"gap_slope_with_pressure_meV_per_GPa": 54.5, "gap_slope_with_log_volume_eV": -1.55, "least_direct_gap_slope_with_log_volume_eV": -1.75, "hydrostatic_bulk_modulus_GPa": 28.4}, "ground_state": {"method": "r²SCAN", "program": "dft", "energy_above_hull_meV_per_atom": 49, "band_gap_eV": 4.8, "magnetic_order": "none"}, "notes_on_the_results": {"notes": ["With 2% less and more volume (steps of 0.02 in ln V), and the shape and atoms relaxed, the pressure changes by +0.61 and −0.53 GPa, which is a bulk modulus of 28.4 GPa.", "The r²SCAN gap changes by +33 meV when squeezed and by −29 meV when stretched, so dE/d ln V is −1.55 eV and dE/dP is 54.5 meV per GPa.", "The least direct gap changes by +37 meV when squeezed and by −33 meV when stretched, so its dE/d ln V is −1.75 eV and its dE/dP is 61.6 meV per GPa."]}, "run_times": {"this_property": ["r²SCAN relaxation in a fixed cell, 3 runs (16 atoms, 5×5×5 k-mesh): from 6 s (1 step) to 9 s (5 steps) on 16 vCPUs (AMD EPYC), summing to 23 s.", "r²SCAN single point with band energies, 3 runs (16 atoms, 3×3×3 k-mesh, bands at 11 k-points): 9 to 11 s each on 4 vCPUs (AMD EPYC), summing to 31 s.", "Together these used 8.2 vCPU-minutes."]}}